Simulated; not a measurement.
{"formula": "Ta3Nb3Rh2", "space_group": "R32", "property": "relaxed structure and formation energy", "method": {"name": "r²SCAN", "program": "dft", "known_error": "On alloys and other crystals with few anions or none in our tests, it missed measured formation enthalpies by 0.05 eV per atom and volumes by 1.5% on average. Its competing phases and elements may have used any of our builds. Put on one zero, their energies agreed within 0.13 meV per atom in nine of ten, but about one magnetic run in fifty ended in another state."}, "notes": ["A learned potential took the relaxation's first steps, and DFT finished it. No distortion of lower symmetry was looked for, except any that an order of spins or orbitals brings, so the crystal may be unstable against one.", "The values with spin–orbit coupling rest on a further run, with no atom moved. All the others leave it out.", "The hull is built from a list of measured and predicted phases of these elements, in the same method. Most of those were relaxed by a learned potential and then loosely by DFT, which in a few left the potential's cell as it was.", "In our tests the cohesive energies of 22 transition metals missed by 0.4 eV per atom on average, and a compound carries its elements' errors in proportion.", "The states at the Fermi level are averaged over about 0.1 eV.", "The formation energy is relative to bcc Ta, bcc Nb and fcc Rh."], "values": {"formation_energy_eV_per_atom": -0.34, "energy_above_hull_meV_per_atom": 1, "cohesive_energy_eV_per_atom": 7.1, "band_gap_eV": 0.0, "states_at_fermi_level_per_eV_per_atom": 0.45, "unenhanced_sommerfeld_coefficient_mJ_per_K2_per_mol_of_atoms": 1.05, "density_g_per_cm3": 12.53, "volume_Å3_per_atom": 17.01, "magnetic_order": "none", "formation_energy_with_spin_orbit_eV_per_atom": -0.344, "band_gap_with_spin_orbit_eV": 0.0, "states_at_fermi_level_with_spin_orbit_per_eV_per_atom": 0.46, "dimensions_of_bonding": 3, "is_polar": false, "nearest_neighbours_Å": {"Ta–Nb": 2.57, "Ta–Rh": 2.86}, "neighbours": {"Ta": "6 Nb (2 at 2.57 and 4 at 3.15 Å), 4 Rh (2 at 2.86 and 2 at 2.88 Å) and 4 Ta (2 at 3.14 and 2 at 3.15 Å)", "Nb": "6 Ta (2 at 2.57 and 4 at 3.15 Å), 4 Rh (2 at 2.87 and 2 at 2.89 Å) and 4 Nb (2 at 3.15 and 2 at 3.16 Å)", "Rh": "6 Ta (3 at 2.86 and 3 at 2.88 Å) and 6 Nb (3 at 2.87 and 3 at 2.89 Å) [icosahedron]"}, "lowest_mixture_of_other_formulas": [{"formula": "TaNb2Rh", "space_group": "Ama2", "share_of_atoms": 0.5, "formation_energy_eV_per_atom": -0.333, "structure_is_from": "OQMD"}, {"formula": "Ta2NbRh", "space_group": "Ama2", "share_of_atoms": 0.5, "formation_energy_eV_per_atom": -0.349, "structure_is_from": "OQMD"}], "energy_above_that_mixture_meV_per_atom": 1}, "structure": {"cell": {"a": 7.274, "c": 8.911}, "sites": [["Ta", "9d", 0.7505, 0, 0], ["Nb", "9e", 0.2504, 0, 0.5], ["Rh", "6c", 0, 0, 0.2482]], "relaxed_in": "r²SCAN", "before_relaxation": {"source": "a calculated one from the Open Quantum Materials Database", "space_group": "R32", "cell": {"a": 7.305, "c": 8.948}, "sites": [["Ta", "9d", 0.7503, 0, 0], ["Nb", "9e", 0.2503, 0, 0.5], ["Rh", "6c", 0, 0, 0.2493]]}}, "notes_on_the_results": {"notes": ["Another structure of this formula, one from OQMD in space group Pmm2, lies 2 meV per atom below the crystal, which counts as a tie, and has nearly the same volume.", "No lower state came from starting with parallel spins."]}, "run_times": {"relaxation_and_ground_state": ["The learned potential PET-MAD, first guess at the structure, which DFT may not use (8 atoms): 17 s on 4 vCPUs (AMD EPYC).", "r²SCAN single point, 5 runs (8 atoms): from 9 s (256 k-points, light settings) to 19 s (256 k-points, spin-polarised, light settings) on 4 vCPUs (AMD EPYC), summing to 70 s.", "r²SCAN relaxation (8 atoms, 250 k-points, 5 steps): 19 s on 4 vCPUs (AMD EPYC).", "r²SCAN single point with band energies (8 atoms, 500 k-points, bands at 182 k-points): 13 s on 16 vCPUs (AMD EPYC).", "r²SCAN single point with density of states (8 atoms, 128 k-points, 1,024-point k-mesh for the density of states): 18 s on 4 vCPUs (AMD EPYC).", "r²SCAN+SOC single point with density of states (8 atoms, 128 k-points, 1,024-point k-mesh for the density of states): 22 s on 16 vCPUs (AMD EPYC).", "Together these used 18 vCPU-minutes."]}}